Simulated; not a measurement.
{"material": "amorphous Si₅₁B₃₁Al₁₈ oxide", "family": "silicate glasses and oxynitrides", "design": {"base": "Si", "second": "Al", "second_percent": 18, "third": "B", "third_percent": 31, "fourth": null, "fourth_percent": 0, "nitrogen": 0}, "nominal_atomic_percent": {"Al": 6.53, "B": 11.25, "O": 63.7, "Si": 18.51}, "method": "One cell of this glass, which learned potentials quenched from the melt and DFT then relaxed. One cell's values scatter about the glass's. Springs kept the hot anions from pairing. So fast a quench leaves more disorder than a real glass has, and the composition may really crystallise or unmix. VASP then calculated the cells in r²SCAN+rVV10 at one k-point, without spin. A learned potential proposes how the ions follow a strain or a field, and directions in which it slides are pinned. That can leave one cell's modulus a fifth too high. The moduli are Voigt's averages, an upper bound. Neighbours are counted within 1.32 times the cation's usual distance to its three nearest anions, and their means are over the cations. The mean bond length averages each kind of bond's median. The formation energy is from the elements' crystals and molecules, with no correction. The electrons' responses are plain r²SCAN's. The spectrum is of independent electrons on a finer mesh, with the empty bands raised by HSE06's shift. Tauc's line is fitted where α is 30,000 to 200,000 per cm, and no gap is given where it ends well below the cells' lowest transitions. The index is at 633 nm, from ε∞ in a finite field, with that spectrum's dispersion.", "check_against_measurements": {"summary": "Against measurements on dense films and bulk glasses of oxides and oxynitrides, this method's mean error, and its root-mean-square error in a change, were: density 1% low and 5% (45 cases); Young's modulus 18% low and 21% (29 cases); index 1% high and 3% (34 cases); dielectric constant κ 3% low and 37% (76 cases); Tauc gap 13% low and 23% (31 cases, and 1 with no value). Over amorphous materials of all sorts, they were 1% high and 2% for 50 bond lengths, and 1% high and 13% for 53 coordination numbers. No formation energy or thermal conductivity was compared.", "properties": {"density": {"bar": "met", "least_change_taken_as_resolved": "12%"}, "Young's modulus": {"bar": "missed, with an error in a change of 21% (23% among films), against a bar of 11% and 64% for predicting no change", "least_change_taken_as_resolved": "26%"}, "refractive index": {"bar": "missed, with an error in a change of 4.1% among films, against a bar of 3.5% and 19% for predicting no change", "least_change_taken_as_resolved": "7%"}, "dielectric constant κ": {"bar": "missed, with an error in a change of 37% (45% among films), against a bar of 15% and 90% for predicting no change", "least_change_taken_as_resolved": "45%"}, "Tauc gap": {"bar": "missed, with an error in a change of 23%, against a bar of 9% and 39% for predicting no change", "least_change_taken_as_resolved": "26%"}, "mean bond length": {"bar": "missed, with an error in a change of 2.7% among films, against a bar of 2% and 22% for predicting no change", "least_change_taken_as_resolved": "4%"}, "mean coordination number": {"bar": "missed, with an error in a change of 13% (15% among films), against a bar of 10% and 69% for predicting no change", "least_change_taken_as_resolved": "17%"}}}, "atoms_in_the_cell": {"Al": 6, "B": 12, "O": 65, "Si": 19}, "density_g_per_cm3": 2.248, "youngs_modulus_gpa": 72.657, "mean_coordination": 3.676, "mean_bond_length_angstrom": 1.574, "formation_energy_ev_per_atom": -2.845, "static_dielectric_constant": 4.097, "refractive_index": 1.497, "tauc_gap_ev": 7.262, "bulk_modulus_gpa": 43.54, "shear_modulus_gpa": 29.732, "electronic_dielectric_constant": 2.215, "hse06_gap_between_levels_at_gamma_ev": 6.658, "failures": [], "structure_from_the_learned_potential": {"cubic_cell_side_angstrom": 11.134, "positions_angstrom": {"Al": [[9.306, 4.632, 9.582], [9.744, 1.706, 3.274], [6.115, 3.02, 1.15], [8.1, 8.444, 5.674], [3.431, 9.983, 3.224], [6.073, 6.049, 2.266]], "B": [[8.397, 6.33, 7.308], [0.218, 6.124, 8.224], [10.577, 5.06, 3.347], [9.839, 6.207, 5.305], [4.456, 4.864, 9.067], [0.733, 1.07, 1.546], [2.873, 11.076, 0.98], [9.783, 8.115, 3.49], [0.19, 2.054, 5.545], [9.746, 10.58, 6.779], [6.715, 5.12, 8.202], [3.898, 10.795, 7.734]], "O": [[6.523, 4.952, 6.862], [1.16, 8.108, 0.586], [8.968, 2.75, 2.125], [10.763, 5.524, 4.636], [4.463, 7.999, 5.782], [9.357, 5.24, 2.759], [3.092, 4.205, 3.367], [10.843, 10.068, 7.372], [2.937, 0.322, 7.039], [9.366, 0.881, 6.845], [2.026, 6.649, 2.737], [6.992, 4.493, 1.873], [1.22, 5.311, 7.753], [4.689, 6.018, 1.269], [0.168, 2.571, 6.854], [9.019, 4.619, 0.134], [9.304, 5.744, 6.462], [10.775, 1.039, 9.026], [6.305, 0.08, 0.012], [1.882, 8.775, 6.522], [4.59, 3.485, 0.548], [8.917, 0.605, 10.895], [0.296, 1.542, 0.322], [8.879, 9.043, 3.111], [2.339, 4.773, 0.958], [4.527, 8.662, 3.285], [6.795, 0.458, 6.355], [11.104, 7.377, 7.617], [5.84, 4.944, 9.189], [7.356, 0.923, 8.863], [0.491, 4.489, 2.714], [9.381, 7.457, 4.76], [8.542, 0.778, 4.202], [4.137, 10.78, 1.631], [3.014, 2.451, 5.416], [10.914, 7.818, 2.898], [1.372, 8.951, 9.136], [7.792, 7.489, 7.07], [6.77, 8.54, 4.489], [7.655, 2.813, 5.676], [7.055, 7.488, 2.029], [10.972, 10.195, 10.809], [0.985, 0.936, 5.334], [3.378, 11.099, 4.507], [2.917, 5.09, 5.71], [3.849, 4.404, 7.939], [6.617, 10.186, 2.375], [8.882, 9.892, 6.056], [5.898, 1.603, 2.151], [5.188, 3.702, 4.994], [8.015, 5.6, 8.507], [10.508, 2.555, 4.624], [5.56, 6.276, 3.951], [11.043, 0.81, 2.544], [1.919, 9.332, 2.746], [4.904, 0.331, 8.352], [3.251, 6.889, 7.708], [9.33, 3.172, 8.603], [7.122, 2.576, 10.932], [3.691, 5.348, 10.046], [2.512, 10.32, 11.048], [2.113, 0.82, 1.655], [3.983, 9.443, 7.874], [5.768, 2.573, 7.413], [10.56, 5.726, 9.202]], "Si": [[0.711, 8.808, 7.662], [10.486, 0.592, 10.557], [7.427, 1.085, 10.482], [8.662, 4.234, 1.641], [2.747, 5.406, 7.279], [6.252, 3.496, 6.177], [2.593, 0.889, 5.543], [6.19, 1.057, 7.766], [2.002, 5.039, 2.494], [8.041, 1.221, 5.621], [5.196, 7.754, 4.389], [7.28, 8.822, 2.84], [3.565, 3.855, 4.867], [5.774, 0.147, 1.54], [1.276, 7.986, 2.218], [3.878, 4.905, 0.463], [10.222, 2.056, 7.918], [3.387, 8.286, 6.94], [1.221, 9.367, 10.691]]}}, "structure_relaxed_by_dft": {"cubic_cell_side_angstrom": 11.127, "positions_angstrom": {"Al": [[9.296, 4.646, 9.584], [9.74, 1.71, 3.28], [6.105, 3.025, 1.151], [8.097, 8.444, 5.68], [3.434, 9.972, 3.231], [6.068, 6.047, 2.257]], "B": [[8.392, 6.325, 7.309], [0.206, 6.132, 8.201], [10.568, 5.053, 3.359], [9.85, 6.21, 5.317], [4.44, 4.847, 9.052], [0.728, 1.08, 1.549], [2.873, 11.07, 0.983], [9.787, 8.106, 3.491], [0.192, 2.062, 5.545], [9.752, 10.583, 6.769], [6.706, 5.107, 8.192], [3.894, 10.787, 7.738]], "O": [[6.519, 4.95, 6.847], [1.168, 8.097, 0.582], [8.959, 2.75, 2.131], [10.771, 5.527, 4.639], [4.484, 7.988, 5.788], [9.339, 5.233, 2.782], [3.08, 4.183, 3.353], [10.86, 10.084, 7.351], [2.923, 0.311, 7.043], [9.362, 0.895, 6.839], [2.027, 6.632, 2.732], [6.982, 4.495, 1.869], [1.198, 5.318, 7.708], [4.672, 6.003, 1.276], [0.172, 2.573, 6.86], [9.025, 4.64, 0.148], [9.309, 5.739, 6.47], [10.755, 1.039, 9.022], [6.299, 0.088, 0.023], [1.898, 8.767, 6.507], [4.584, 3.477, 0.53], [8.91, 0.59, 10.899], [0.282, 1.556, 0.326], [8.883, 9.028, 3.091], [2.323, 4.756, 0.944], [4.529, 8.652, 3.288], [6.791, 0.452, 6.361], [11.091, 7.394, 7.599], [5.827, 4.921, 9.173], [7.35, 0.945, 8.867], [0.478, 4.483, 2.705], [9.39, 7.464, 4.769], [8.546, 0.774, 4.203], [4.137, 10.781, 1.648], [3.01, 2.446, 5.421], [10.913, 7.804, 2.891], [1.383, 8.948, 9.123], [7.777, 7.477, 7.062], [6.778, 8.526, 4.48], [7.651, 2.808, 5.668], [7.041, 7.491, 2.014], [10.984, 10.195, 10.803], [0.981, 0.937, 5.336], [3.383, 11.086, 4.514], [2.918, 5.091, 5.69], [3.82, 4.384, 7.929], [6.616, 10.192, 2.392], [8.881, 9.891, 6.057], [5.893, 1.614, 2.162], [5.181, 3.695, 4.974], [8.005, 5.588, 8.503], [10.503, 2.567, 4.622], [5.571, 6.263, 3.946], [11.034, 0.812, 2.551], [1.925, 9.319, 2.752], [4.897, 0.342, 8.354], [3.252, 6.873, 7.702], [9.319, 3.183, 8.609], [7.13, 2.581, 10.944], [3.681, 5.346, 10.032], [2.524, 10.303, 11.05], [2.113, 0.827, 1.645], [3.992, 9.432, 7.876], [5.761, 2.577, 7.398], [10.547, 5.739, 9.19]], "Si": [[0.722, 8.817, 7.647], [10.479, 0.592, 10.554], [7.427, 1.089, 10.486], [8.654, 4.236, 1.648], [2.733, 5.397, 7.261], [6.246, 3.497, 6.157], [2.589, 0.883, 5.549], [6.183, 1.064, 7.768], [1.991, 5.022, 2.482], [8.038, 1.215, 5.623], [5.204, 7.743, 4.389], [7.282, 8.822, 2.832], [3.556, 3.846, 4.856], [5.768, 0.154, 1.553], [1.279, 7.973, 2.216], [3.862, 4.897, 0.453], [10.214, 2.068, 7.92], [3.399, 8.272, 6.939], [1.233, 9.356, 10.68]]}}, "run_times": ["melt and quench on the learned potential PET-MAD-S 1.6, 6 runs (99 to 102 atoms): 4,440 to 6,508 s each on 4 vCPUs (AMD EPYC).", "r²SCAN+rVV10 relaxation in VASP, 6 runs (99 to 102 atoms): 203 to 612 s each on 16 vCPUs (Intel Xeon).", "r²SCAN response to a field in VASP, 4 runs (99 to 102 atoms): 686 to 1,611 s each on 16 vCPUs (AMD EPYC, Intel Xeon).", "r²SCAN response to a field in VASP (again, by damped steps, as the Born charges had missed their sum rule), 3 runs (99 to 102 atoms): 1,085 to 1,259 s each on 16 vCPUs (AMD EPYC, Intel Xeon).", "r²SCAN+rVV10 force constants in VASP, 4 runs (99 to 102 atoms): 457 to 504 s each on 16 vCPUs (AMD EPYC, Intel Xeon).", "r²SCAN+rVV10 elastic constants in VASP, 5 runs (99 to 102 atoms): 622 to 1,290 s each on 16 vCPUs (AMD EPYC, Intel Xeon).", "HSE06 levels in VASP, 4 runs (99 to 102 atoms): 102 to 225 s each on 16 vCPUs (AMD EPYC, Intel Xeon).", "r²SCAN optical spectrum in VASP, 4 runs (99 to 102 atoms): 324 to 579 s each on 16 vCPUs (AMD EPYC, Intel Xeon).", "r²SCAN+rVV10 elastic constants in VASP, with no result: 1,101 s on 16 vCPUs (AMD EPYC)."]}